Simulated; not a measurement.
{"series": "the passivants of one O vacancy (at O193, a vacancy of O) in a stack of amorphous HfO₂ on amorphous InGa₃Zn₂O₈, by the passivant", "what_changes": "the passivant", "about": "These values are gathered from the members' own records, and the series may have further members that aren't given here. A pair of members is compared in the methods that have both. The methods disagree on it if two put it in opposite orders, each by more than any stated margin, and it's otherwise too close to tell if one is within that margin. Signs are counted likewise. A percentage is null where the mean size is within the margin. Agreement between methods doesn't show that they're right.", "quantities": [{"quantity": "the binding energy against the free atoms or radicals, in eV, with the Fermi level at mid-gap in amorphous InGa₃Zn₂O₈", "methods_and_checks": ["Plane-wave PAW DFT, with waves that fade out about a cutoff of 510 eV and end at 561, the one k-point (¼, ¼, ¼) and 0.01 eV of Gaussian smearing. The meta-GGA r²SCAN and the screened hybrid HSE06 each relaxed all the atoms, at a fixed lattice. The learned potential PET-MAD proposed the forms. Each defect is in its lowest held charge, and a group such as OH is whole unless a note says otherwise. A layer's band edges are calculated apart, in the same functional on a k-mesh, and lined up by the potential at its inner atoms. They are the bulk material's, and lack a thin layer's confinement, though a monolayer's are those of the lone sheet. A crystal's have r²SCAN's shift from spin–orbit coupling, which nothing else has, and a glass's lie in the tails of its bands. Against 10 measured activation energies of H₂'s reaction with dangling bonds and of the H's loss, with zero-point terms, HSE06 was 0.35 eV off on average (16% of their size). That missed our marks, but beat predicting no change between like cases. The others' mean misses were: HISS 0.36 eV (17%), r²SCAN 0.39 eV (18%). At the Si and Ge of a channel, its barriers counted from H₂ in the gas were on average 0.33 eV too low (21%), and its energies to free an H atom 0.48 eV too high (18%). Some of the measured barriers count from H₂ dissolved in the oxide, which could move that first error by 0.1 eV (6%) either way. Those are all in Si, SiGe, SiC or SiO₂, and no other material's, passivant's or step's energy was checked. r²SCAN's anharmonic X–H stretches were on average 2.6% from 12 measured ones, some of them on free surfaces. That failed our check, as it did no better between like cases than predicting no change. Against 10 measured levels of dangling bonds at Si and SiC under SiO₂, HSE06 was 0.58 eV off on average (28% of the gap). That failed our check, as it did no better between like cases than predicting no change. On Si its +1/0 levels were on average 0.31 eV too low (28%), and its 0/−1 levels 0.13 eV too high (12%). On SiC those of a C adatom over a second-layer C, which may not be the measured centre, were 2.01 eV too high (62%). Against 46 measured levels of main-group defects in bulk crystals, placed in the middle of such stacks' channels, HSE06 gave a value for 43, and was 0.13 eV off on average (7% of the gap). That missed our marks, but beat predicting no change between like cases. Against 24 measured levels of transition metals placed likewise, HSE06 was 0.18 eV off on average (13% of the gap). That passed our check. Against 9 measured levels in insulators, which are less surely assigned, HSE06 gave a value for 7, and was 0.54 eV off on average (8% of the insulator's calculated gap), mostly too low. That missed our marks, but beat predicting no change between like cases. Against 36 measured valence offsets at insulators, HSE06 was 0.73 eV off on average (36% of their size), mostly too low. That missed our marks, but beat predicting no change between like cases. HSE06's isotropic hyperfine couplings were a median of 22% from 9 measured ones. That missed our marks, but beat predicting no change between like cases."], "members": [{"member": "2 F", "note": "At mid-gap HSE06 has the charge +2 when bare, and +2 with the passivant. Bare: In HSE06's charge +2 the stack has rebonded well beyond the defect, and an atom over 5 Å away has moved by over 1 Å. Its energy and levels include that rearrangement. With the passivant: In HSE06's charge +2 the stack has rebonded well beyond the defect, and an atom over 5 Å away has moved by over 1 Å. Its energy and levels include that rearrangement. With the passivant: In HSE06's charge +2 the stack's own anions have bonded to each other (O97–O187), which takes two holes. A level that makes such a bond may be the stack's own, and the search reaches it beside only some defects."}, {"member": "2 H", "note": "At mid-gap HSE06 has the charge +2 when bare, and +4 with the passivant. In HSE06's charge +4 the passivant has left the vacancy's neighbours, and bonds only to O237 and O88. That charge's energies and levels are those of the open vacancy with the passivant beside it. Bare: In HSE06's charge +2 the stack has rebonded well beyond the defect, and an atom over 5 Å away has moved by over 1 Å. Its energy and levels include that rearrangement. With the passivant: In HSE06 these atoms have left their sites in the clean stack, by up to 1.5 Å: in charge +4, Zn42. The energies and levels of such a charge include that rearrangement. With the passivant: In HSE06's charge +4 the stack has rebonded well beyond the defect, and an atom over 5 Å away has moved by over 1 Å. Its energy and levels include that rearrangement."}, {"member": "F", "note": "At mid-gap HSE06 has the charge +2 when bare, and +1 with the passivant. Bare: In HSE06's charge +2 the stack has rebonded well beyond the defect, and an atom over 5 Å away has moved by over 1 Å. Its energy and levels include that rearrangement. "}, {"member": "H", "note": "At mid-gap HSE06 has the charge +2 when bare, and +3 with the passivant. In HSE06's charge +3 the passivant has left the vacancy's neighbours, and bonds only to O113. That charge's energies and levels are those of the open vacancy with the passivant beside it. This site's other passivants may count from the higher form, so their energies needn't compare with these. Bare: In HSE06 these atoms have left their sites in the clean stack, by up to 1.5 Å: in charge +2, Zn42. The energies and levels of such a charge include that rearrangement. Bare: In HSE06's charge +2 the stack has rebonded well beyond the defect, and an atom over 5 Å away has moved by over 1 Å. Its energy and levels include that rearrangement. With the passivant: In HSE06 these atoms have left their sites in the clean stack, by up to 1.5 Å: in charge +3, Zn42. The energies and levels of such a charge include that rearrangement. With the passivant: In HSE06's charge +3 the stack has rebonded well beyond the defect, and an atom over 5 Å away has moved by over 1 Å. Its energy and levels include that rearrangement."}, {"member": "N", "note": "At mid-gap HSE06 has the charge +2 when bare, and +5 with the passivant. In HSE06's charge +5, +4 and +3 the passivated vacancy has moved or spread, by the test that the bare one has. Such a charge's energies and levels include that rearrangement. Bare: In HSE06's charge +2 the stack has rebonded well beyond the defect, and an atom over 5 Å away has moved by over 1 Å. Its energy and levels include that rearrangement. With the passivant: In HSE06 these atoms have left their sites in the clean stack, by up to 2.0 Å: in charge +5, +4 and +3, N261, O97 and Hf178. The energies and levels of such a charge include that rearrangement. With the passivant: In HSE06's charge +5, +4, +3, +2 and +1 the stack has rebonded well beyond the defect, and an atom over 5 Å away has moved by over 1 Å. Its energy and levels include that rearrangement. "}]}, {"quantity": "the energy that passivation takes up, in eV, with atoms exchanged with their elements and the Fermi level at mid-gap in amorphous InGa₃Zn₂O₈", "methods_and_checks": ["Plane-wave PAW DFT, with waves that fade out about a cutoff of 510 eV and end at 561, the one k-point (¼, ¼, ¼) and 0.01 eV of Gaussian smearing. The meta-GGA r²SCAN and the screened hybrid HSE06 each relaxed all the atoms, at a fixed lattice. The learned potential PET-MAD proposed the forms. Each defect is in its lowest held charge, and a group such as OH is whole unless a note says otherwise. A layer's band edges are calculated apart, in the same functional on a k-mesh, and lined up by the potential at its inner atoms. They are the bulk material's, and lack a thin layer's confinement, though a monolayer's are those of the lone sheet. A crystal's have r²SCAN's shift from spin–orbit coupling, which nothing else has, and a glass's lie in the tails of its bands. Against 10 measured activation energies of H₂'s reaction with dangling bonds and of the H's loss, with zero-point terms, HSE06 was 0.35 eV off on average (16% of their size). That missed our marks, but beat predicting no change between like cases. The others' mean misses were: HISS 0.36 eV (17%), r²SCAN 0.39 eV (18%). At the Si and Ge of a channel, its barriers counted from H₂ in the gas were on average 0.33 eV too low (21%), and its energies to free an H atom 0.48 eV too high (18%). Some of the measured barriers count from H₂ dissolved in the oxide, which could move that first error by 0.1 eV (6%) either way. Those are all in Si, SiGe, SiC or SiO₂, and no other material's, passivant's or step's energy was checked. r²SCAN's anharmonic X–H stretches were on average 2.6% from 12 measured ones, some of them on free surfaces. That failed our check, as it did no better between like cases than predicting no change. Against 10 measured levels of dangling bonds at Si and SiC under SiO₂, HSE06 was 0.58 eV off on average (28% of the gap). That failed our check, as it did no better between like cases than predicting no change. On Si its +1/0 levels were on average 0.31 eV too low (28%), and its 0/−1 levels 0.13 eV too high (12%). On SiC those of a C adatom over a second-layer C, which may not be the measured centre, were 2.01 eV too high (62%). Against 46 measured levels of main-group defects in bulk crystals, placed in the middle of such stacks' channels, HSE06 gave a value for 43, and was 0.13 eV off on average (7% of the gap). That missed our marks, but beat predicting no change between like cases. Against 24 measured levels of transition metals placed likewise, HSE06 was 0.18 eV off on average (13% of the gap). That passed our check. Against 9 measured levels in insulators, which are less surely assigned, HSE06 gave a value for 7, and was 0.54 eV off on average (8% of the insulator's calculated gap), mostly too low. That missed our marks, but beat predicting no change between like cases. Against 36 measured valence offsets at insulators, HSE06 was 0.73 eV off on average (36% of their size), mostly too low. That missed our marks, but beat predicting no change between like cases. HSE06's isotropic hyperfine couplings were a median of 22% from 9 measured ones. That missed our marks, but beat predicting no change between like cases."], "members": [{"member": "2 F", "note": "At mid-gap HSE06 has the charge +2 when bare, and +2 with the passivant. Bare: In HSE06's charge +2 the stack has rebonded well beyond the defect, and an atom over 5 Å away has moved by over 1 Å. Its energy and levels include that rearrangement. With the passivant: In HSE06's charge +2 the stack has rebonded well beyond the defect, and an atom over 5 Å away has moved by over 1 Å. Its energy and levels include that rearrangement. With the passivant: In HSE06's charge +2 the stack's own anions have bonded to each other (O97–O187), which takes two holes. A level that makes such a bond may be the stack's own, and the search reaches it beside only some defects."}, {"member": "2 H", "note": "At mid-gap HSE06 has the charge +2 when bare, and +4 with the passivant. In HSE06's charge +4 the passivant has left the vacancy's neighbours, and bonds only to O237 and O88. That charge's energies and levels are those of the open vacancy with the passivant beside it. Bare: In HSE06's charge +2 the stack has rebonded well beyond the defect, and an atom over 5 Å away has moved by over 1 Å. Its energy and levels include that rearrangement. With the passivant: In HSE06 these atoms have left their sites in the clean stack, by up to 1.5 Å: in charge +4, Zn42. The energies and levels of such a charge include that rearrangement. With the passivant: In HSE06's charge +4 the stack has rebonded well beyond the defect, and an atom over 5 Å away has moved by over 1 Å. Its energy and levels include that rearrangement."}, {"member": "F", "note": "At mid-gap HSE06 has the charge +2 when bare, and +1 with the passivant. Bare: In HSE06's charge +2 the stack has rebonded well beyond the defect, and an atom over 5 Å away has moved by over 1 Å. Its energy and levels include that rearrangement. "}, {"member": "H", "note": "At mid-gap HSE06 has the charge +2 when bare, and +3 with the passivant. In HSE06's charge +3 the passivant has left the vacancy's neighbours, and bonds only to O113. That charge's energies and levels are those of the open vacancy with the passivant beside it. This site's other passivants may count from the higher form, so their energies needn't compare with these. Bare: In HSE06 these atoms have left their sites in the clean stack, by up to 1.5 Å: in charge +2, Zn42. The energies and levels of such a charge include that rearrangement. Bare: In HSE06's charge +2 the stack has rebonded well beyond the defect, and an atom over 5 Å away has moved by over 1 Å. Its energy and levels include that rearrangement. With the passivant: In HSE06 these atoms have left their sites in the clean stack, by up to 1.5 Å: in charge +3, Zn42. The energies and levels of such a charge include that rearrangement. With the passivant: In HSE06's charge +3 the stack has rebonded well beyond the defect, and an atom over 5 Å away has moved by over 1 Å. Its energy and levels include that rearrangement."}, {"member": "N", "note": "At mid-gap HSE06 has the charge +2 when bare, and +5 with the passivant. In HSE06's charge +5, +4 and +3 the passivated vacancy has moved or spread, by the test that the bare one has. Such a charge's energies and levels include that rearrangement. Bare: In HSE06's charge +2 the stack has rebonded well beyond the defect, and an atom over 5 Å away has moved by over 1 Å. Its energy and levels include that rearrangement. With the passivant: In HSE06 these atoms have left their sites in the clean stack, by up to 2.0 Å: in charge +5, +4 and +3, N261, O97 and Hf178. The energies and levels of such a charge include that rearrangement. With the passivant: In HSE06's charge +5, +4, +3, +2 and +1 the stack has rebonded well beyond the defect, and an atom over 5 Å away has moved by over 1 Å. Its energy and levels include that rearrangement. "}]}, {"quantity": "the level +2/+1 with the passivant, in eV over the valence edge of amorphous InGa₃Zn₂O₈", "methods_and_checks": ["Plane-wave PAW DFT, with waves that fade out about a cutoff of 510 eV and end at 561, the one k-point (¼, ¼, ¼) and 0.01 eV of Gaussian smearing. The meta-GGA r²SCAN and the screened hybrid HSE06 each relaxed all the atoms, at a fixed lattice. The learned potential PET-MAD proposed the forms. Each defect is in its lowest held charge, and a group such as OH is whole unless a note says otherwise. A layer's band edges are calculated apart, in the same functional on a k-mesh, and lined up by the potential at its inner atoms. They are the bulk material's, and lack a thin layer's confinement, though a monolayer's are those of the lone sheet. A crystal's have r²SCAN's shift from spin–orbit coupling, which nothing else has, and a glass's lie in the tails of its bands. Against 10 measured activation energies of H₂'s reaction with dangling bonds and of the H's loss, with zero-point terms, HSE06 was 0.35 eV off on average (16% of their size). That missed our marks, but beat predicting no change between like cases. The others' mean misses were: HISS 0.36 eV (17%), r²SCAN 0.39 eV (18%). At the Si and Ge of a channel, its barriers counted from H₂ in the gas were on average 0.33 eV too low (21%), and its energies to free an H atom 0.48 eV too high (18%). Some of the measured barriers count from H₂ dissolved in the oxide, which could move that first error by 0.1 eV (6%) either way. Those are all in Si, SiGe, SiC or SiO₂, and no other material's, passivant's or step's energy was checked. r²SCAN's anharmonic X–H stretches were on average 2.6% from 12 measured ones, some of them on free surfaces. That failed our check, as it did no better between like cases than predicting no change. Against 10 measured levels of dangling bonds at Si and SiC under SiO₂, HSE06 was 0.58 eV off on average (28% of the gap). That failed our check, as it did no better between like cases than predicting no change. On Si its +1/0 levels were on average 0.31 eV too low (28%), and its 0/−1 levels 0.13 eV too high (12%). On SiC those of a C adatom over a second-layer C, which may not be the measured centre, were 2.01 eV too high (62%). Against 46 measured levels of main-group defects in bulk crystals, placed in the middle of such stacks' channels, HSE06 gave a value for 43, and was 0.13 eV off on average (7% of the gap). That missed our marks, but beat predicting no change between like cases. Against 24 measured levels of transition metals placed likewise, HSE06 was 0.18 eV off on average (13% of the gap). That passed our check. Against 9 measured levels in insulators, which are less surely assigned, HSE06 gave a value for 7, and was 0.54 eV off on average (8% of the insulator's calculated gap), mostly too low. That missed our marks, but beat predicting no change between like cases. Against 36 measured valence offsets at insulators, HSE06 was 0.73 eV off on average (36% of their size), mostly too low. That missed our marks, but beat predicting no change between like cases. HSE06's isotropic hyperfine couplings were a median of 22% from 9 measured ones. That missed our marks, but beat predicting no change between like cases."], "members": [{"member": "2 F", "note": "In HSE06 these two charges are never the lowest together. Bare: In HSE06's charge +2 the stack has rebonded well beyond the defect, and an atom over 5 Å away has moved by over 1 Å. Its energy and levels include that rearrangement. With the passivant: In HSE06's charge +2 the stack has rebonded well beyond the defect, and an atom over 5 Å away has moved by over 1 Å. Its energy and levels include that rearrangement. With the passivant: In HSE06's charge +2 the stack's own anions have bonded to each other (O97–O187), which takes two holes. A level that makes such a bond may be the stack's own, and the search reaches it beside only some defects.", "HSE06": 2.05, "HISS": 2.65, "TASK": 0.79, "r²SCAN": 0.9}, {"member": "N", "note": "In HSE06 these two charges are never the lowest together. In HSE06's charge +5, +4 and +3 the passivated vacancy has moved or spread, by the test that the bare one has. Such a charge's energies and levels include that rearrangement. Bare: In HSE06's charge +2 the stack has rebonded well beyond the defect, and an atom over 5 Å away has moved by over 1 Å. Its energy and levels include that rearrangement. With the passivant: In HSE06 these atoms have left their sites in the clean stack, by up to 2.0 Å: in charge +5, +4 and +3, N261, O97 and Hf178. The energies and levels of such a charge include that rearrangement. With the passivant: In HSE06's charge +5, +4, +3, +2 and +1 the stack has rebonded well beyond the defect, and an atom over 5 Å away has moved by over 1 Å. Its energy and levels include that rearrangement. "}]}, {"quantity": "the level +2/0 with the passivant, in eV over the valence edge of amorphous InGa₃Zn₂O₈", "methods_and_checks": ["Plane-wave PAW DFT, with waves that fade out about a cutoff of 510 eV and end at 561, the one k-point (¼, ¼, ¼) and 0.01 eV of Gaussian smearing. The meta-GGA r²SCAN and the screened hybrid HSE06 each relaxed all the atoms, at a fixed lattice. The learned potential PET-MAD proposed the forms. Each defect is in its lowest held charge, and a group such as OH is whole unless a note says otherwise. A layer's band edges are calculated apart, in the same functional on a k-mesh, and lined up by the potential at its inner atoms. They are the bulk material's, and lack a thin layer's confinement, though a monolayer's are those of the lone sheet. A crystal's have r²SCAN's shift from spin–orbit coupling, which nothing else has, and a glass's lie in the tails of its bands. Against 10 measured activation energies of H₂'s reaction with dangling bonds and of the H's loss, with zero-point terms, HSE06 was 0.35 eV off on average (16% of their size). That missed our marks, but beat predicting no change between like cases. The others' mean misses were: HISS 0.36 eV (17%), r²SCAN 0.39 eV (18%). At the Si and Ge of a channel, its barriers counted from H₂ in the gas were on average 0.33 eV too low (21%), and its energies to free an H atom 0.48 eV too high (18%). Some of the measured barriers count from H₂ dissolved in the oxide, which could move that first error by 0.1 eV (6%) either way. Those are all in Si, SiGe, SiC or SiO₂, and no other material's, passivant's or step's energy was checked. r²SCAN's anharmonic X–H stretches were on average 2.6% from 12 measured ones, some of them on free surfaces. That failed our check, as it did no better between like cases than predicting no change. Against 10 measured levels of dangling bonds at Si and SiC under SiO₂, HSE06 was 0.58 eV off on average (28% of the gap). That failed our check, as it did no better between like cases than predicting no change. On Si its +1/0 levels were on average 0.31 eV too low (28%), and its 0/−1 levels 0.13 eV too high (12%). On SiC those of a C adatom over a second-layer C, which may not be the measured centre, were 2.01 eV too high (62%). Against 46 measured levels of main-group defects in bulk crystals, placed in the middle of such stacks' channels, HSE06 gave a value for 43, and was 0.13 eV off on average (7% of the gap). That missed our marks, but beat predicting no change between like cases. Against 24 measured levels of transition metals placed likewise, HSE06 was 0.18 eV off on average (13% of the gap). That passed our check. Against 9 measured levels in insulators, which are less surely assigned, HSE06 gave a value for 7, and was 0.54 eV off on average (8% of the insulator's calculated gap), mostly too low. That missed our marks, but beat predicting no change between like cases. Against 36 measured valence offsets at insulators, HSE06 was 0.73 eV off on average (36% of their size), mostly too low. That missed our marks, but beat predicting no change between like cases. HSE06's isotropic hyperfine couplings were a median of 22% from 9 measured ones. That missed our marks, but beat predicting no change between like cases."], "members": [{"member": "2 F", "note": "Bare: In HSE06's charge +2 the stack has rebonded well beyond the defect, and an atom over 5 Å away has moved by over 1 Å. Its energy and levels include that rearrangement. With the passivant: In HSE06's charge +2 the stack has rebonded well beyond the defect, and an atom over 5 Å away has moved by over 1 Å. Its energy and levels include that rearrangement. With the passivant: In HSE06's charge +2 the stack's own anions have bonded to each other (O97–O187), which takes two holes. A level that makes such a bond may be the stack's own, and the search reaches it beside only some defects.", "HSE06": 1.74, "HISS": 2.26, "TASK": 0.61, "r²SCAN": 0.77}, {"member": "2 H", "note": "In HSE06's charge +4 the passivant has left the vacancy's neighbours, and bonds only to O237 and O88. That charge's energies and levels are those of the open vacancy with the passivant beside it. Bare: In HSE06's charge +2 the stack has rebonded well beyond the defect, and an atom over 5 Å away has moved by over 1 Å. Its energy and levels include that rearrangement. With the passivant: In HSE06 these atoms have left their sites in the clean stack, by up to 1.5 Å: in charge +4, Zn42. The energies and levels of such a charge include that rearrangement. With the passivant: In HSE06's charge +4 the stack has rebonded well beyond the defect, and an atom over 5 Å away has moved by over 1 Å. Its energy and levels include that rearrangement.", "HSE06": 3.78, "TASK": 3.04, "r²SCAN": 2.83}]}, {"quantity": "the level +1/0 with the passivant, in eV over the valence edge of amorphous InGa₃Zn₂O₈", "methods_and_checks": ["Plane-wave PAW DFT, with waves that fade out about a cutoff of 510 eV and end at 561, the one k-point (¼, ¼, ¼) and 0.01 eV of Gaussian smearing. The meta-GGA r²SCAN and the screened hybrid HSE06 each relaxed all the atoms, at a fixed lattice. The learned potential PET-MAD proposed the forms. Each defect is in its lowest held charge, and a group such as OH is whole unless a note says otherwise. A layer's band edges are calculated apart, in the same functional on a k-mesh, and lined up by the potential at its inner atoms. They are the bulk material's, and lack a thin layer's confinement, though a monolayer's are those of the lone sheet. A crystal's have r²SCAN's shift from spin–orbit coupling, which nothing else has, and a glass's lie in the tails of its bands. Against 10 measured activation energies of H₂'s reaction with dangling bonds and of the H's loss, with zero-point terms, HSE06 was 0.35 eV off on average (16% of their size). That missed our marks, but beat predicting no change between like cases. The others' mean misses were: HISS 0.36 eV (17%), r²SCAN 0.39 eV (18%). At the Si and Ge of a channel, its barriers counted from H₂ in the gas were on average 0.33 eV too low (21%), and its energies to free an H atom 0.48 eV too high (18%). Some of the measured barriers count from H₂ dissolved in the oxide, which could move that first error by 0.1 eV (6%) either way. Those are all in Si, SiGe, SiC or SiO₂, and no other material's, passivant's or step's energy was checked. r²SCAN's anharmonic X–H stretches were on average 2.6% from 12 measured ones, some of them on free surfaces. That failed our check, as it did no better between like cases than predicting no change. Against 10 measured levels of dangling bonds at Si and SiC under SiO₂, HSE06 was 0.58 eV off on average (28% of the gap). That failed our check, as it did no better between like cases than predicting no change. On Si its +1/0 levels were on average 0.31 eV too low (28%), and its 0/−1 levels 0.13 eV too high (12%). On SiC those of a C adatom over a second-layer C, which may not be the measured centre, were 2.01 eV too high (62%). Against 46 measured levels of main-group defects in bulk crystals, placed in the middle of such stacks' channels, HSE06 gave a value for 43, and was 0.13 eV off on average (7% of the gap). That missed our marks, but beat predicting no change between like cases. Against 24 measured levels of transition metals placed likewise, HSE06 was 0.18 eV off on average (13% of the gap). That passed our check. Against 9 measured levels in insulators, which are less surely assigned, HSE06 gave a value for 7, and was 0.54 eV off on average (8% of the insulator's calculated gap), mostly too low. That missed our marks, but beat predicting no change between like cases. Against 36 measured valence offsets at insulators, HSE06 was 0.73 eV off on average (36% of their size), mostly too low. That missed our marks, but beat predicting no change between like cases. HSE06's isotropic hyperfine couplings were a median of 22% from 9 measured ones. That missed our marks, but beat predicting no change between like cases."], "members": [{"member": "2 F", "note": "In HSE06 these two charges are never the lowest together. Bare: In HSE06's charge +2 the stack has rebonded well beyond the defect, and an atom over 5 Å away has moved by over 1 Å. Its energy and levels include that rearrangement. With the passivant: In HSE06's charge +2 the stack has rebonded well beyond the defect, and an atom over 5 Å away has moved by over 1 Å. Its energy and levels include that rearrangement. With the passivant: In HSE06's charge +2 the stack's own anions have bonded to each other (O97–O187), which takes two holes. A level that makes such a bond may be the stack's own, and the search reaches it beside only some defects.", "HSE06": 1.44, "HISS": 1.87, "r²SCAN": 0.65}, {"member": "N", "note": "In HSE06 these two charges are never the lowest together. In HSE06's charge +5, +4 and +3 the passivated vacancy has moved or spread, by the test that the bare one has. Such a charge's energies and levels include that rearrangement. Bare: In HSE06's charge +2 the stack has rebonded well beyond the defect, and an atom over 5 Å away has moved by over 1 Å. Its energy and levels include that rearrangement. With the passivant: In HSE06 these atoms have left their sites in the clean stack, by up to 2.0 Å: in charge +5, +4 and +3, N261, O97 and Hf178. The energies and levels of such a charge include that rearrangement. With the passivant: In HSE06's charge +5, +4, +3, +2 and +1 the stack has rebonded well beyond the defect, and an atom over 5 Å away has moved by over 1 Å. Its energy and levels include that rearrangement. ", "r²SCAN": 2.0}]}]}